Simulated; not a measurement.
{"formula": "TaV2Se2S4", "space_group": "P3m1", "property": "magnetic ground state among collinear orders", "method": {"name": "r²SCAN+rVV10", "program": "dft", "known_error": "On metals of V to Ni other than oxides and halides in our tests, it told rightly whether a magnet has a net moment or is an antiferromagnet in 82 of 96, made strong magnets' net moments 14% too large on average, and gave moments to 13 of 22 that have no magnetic order. Its competing phases and elements may have used any of our builds. Put on one zero, their energies agreed within 0.13 meV per atom in nine of ten, but about one magnetic run in fifty ended in another state."}, "notes": ["The moments are spins alone, and a site's is that within a sphere whose radius is about 0.4 of its atom's shortest bond.", "A label such as V1 counts that element's sites, in the structure's order.", "The values with spin–orbit coupling rest on a further run, with no atom moved and the spins started along c. All the others leave it out.", "Moments that are too large can reverse the polarisation's sign, as they do in iron.", "In our tests, without rVV10, r²SCAN made most magnetic metals' net moments too large, a few by over half. A weak moment can be several times too large, and even a large one may not be real.", "Without a U, r²SCAN+rVV10 can turn an insulating sulfide or selenide with moments into a metal, as r²SCAN did GaV₄S₈ in our tests, though most such metals had no gap in HSE06 either."], "caution": "Some of these results are doubtful; see the notes after them.", "structure": {"cell": {"a": 3.285, "c": 19.097}, "sites": [["Ta", "1a", 0, 0, 0], ["V", "1a", 0, 0, 0.3573], ["V", "1b", "1/3", "2/3", 0.6709], ["Se", "1b", "1/3", "2/3", 0.0903], ["Se", "1b", "1/3", "2/3", 0.9098], ["S", "1a", 0, 0, 0.5948], ["S", "1a", 0, 0, 0.7471], ["S", "1b", "1/3", "2/3", 0.2811], ["S", "1b", "1/3", "2/3", 0.4335]], "relaxed_in": "r²SCAN+rVV10", "starting_structure": "a calculated one from the Alexandria database"}, "values": {"magnetic_order": "ferrimagnetic", "kind_of_order_is_decided_in_this_method": false, "net_moment_μB_per_formula_unit": 0.77, "magnetisation_T": 0.05, "site_moments_μB": {"Ta": 0.35, "V1": -1.0, "V2": 1.0, "Se1": 0.04, "Se2": 0.03, "S1": -0.08, "S2": -0.09, "S3": 0.08, "S4": 0.08}, "spin_polarisation_at_fermi_level_percent": -6, "with_spin_orbit": {"sizes_of_spin_moments_μB": {"Ta": 0.23, "V": 1.0}, "net_spin_moment_μB_per_formula_unit": 0.52}, "without_it_on_the_same_k_points": {"sizes_of_spin_moments_μB": {"Ta": 0.34, "V": 1.0}, "net_spin_moment_μB_per_formula_unit": 0.75}, "list_of_orders": [{"order": "the ground state's order (spins opposed in none of the V1–V1 pairs at 3.29 Å, all of the V1–V2 pairs at 6.29 Å, none of the Ta–V2 pairs at 6.56 Å and all of the Ta–V1 pairs at 6.83 Å)", "energy_meV_per_magnetic_atom": -1.5}, {"order": "spins opposed in none of the V1–V1 pairs at 3.29 Å, all of the V1–V2 pairs at 6.29 Å, none of the Ta–V2 pairs at 6.56 Å and none of the Ta–V1 pairs at 6.83 Å", "energy_meV_per_magnetic_atom": -0.9}, {"order": "spins opposed in none of the V1–V1 pairs at 3.29 Å, none of the V1–V2 pairs at 6.29 Å, none of the Ta–V2 pairs at 6.56 Å and all of the Ta–V1 pairs at 6.83 Å", "energy_meV_per_magnetic_atom": -0.4}, {"order": "parallel spins", "energy_meV_per_magnetic_atom": 0}]}, "ground_state": {"method": "r²SCAN+rVV10", "program": "dft", "energy_above_hull_meV_per_atom": 114}, "notes_on_the_results": {"notes": ["By their coarse meshes of k-points, the list's energies can be several meV off.", "The polarisation is averaged over about 0.1 eV, and is negative since it favours the minority spin.", "The magnetic order is undecided, since the lowest states are too close to rank with confidence. One of them has opposed spins and no net moment, and the values are for another. Spins are parallel out to 5.69 Å, and opposed in all of the V1–V2 pairs at 6.28 Å and in none of the V1–V1 pairs at 6.57 Å.", "This is the lowest state found from 13 collinear starts. The list's distances and energies, per V, are from rougher runs with fewer k-points, on the structure relaxed from parallel spins. With the two compared states relaxed and with the full k-points, this state lies 1.4 meV per V below parallel spins. The list leaves out further states, from +1.0 up.", "Spin–orbit coupling takes the ground state's density of states at the Fermi level from 0.20 to 0.26 per eV per atom."]}}